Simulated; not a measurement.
{"formula": "NaCeTiO4", "space_group": "P4/nmm", "property": "electric field gradients and quadrupole couplings", "method": {"name": "r²SCAN+U (U = 1 eV on Ce and 1.4 eV on Ti)", "program": "dft", "known_error": "In our tests on 74 crystals, none a known magnet or with a U, 83 quadrupole couplings lay typically 10% from the measured ones, but small ones can be far off, and in four salts with nearly degenerate d orbitals Fe's Mössbauer splittings were mostly 1.6 to 3 times too large."}, "notes": ["The gradients are for atoms at rest. Vzz is the tensor's principal value of largest size. A coupling is the size of eQVzz/h, for the isotope's tabulated quadrupole moment Q (Stone, IAEA, INDC(NDS)-0833, 2021). A site's number counts its element's sites in the structure's order.", "Spin–orbit coupling is left out, which can move the gradients at and beside Ce. In our tests it moved some heavy elements' by next to nothing, and Bi's in Bi₂Se₃ by over half.", "The gradients are those of the magnetic state, whose order, uneven filling of the orbitals or slight distortion can give a site a gradient or an asymmetry that the structure's symmetry forbids. Where it makes a site's atoms differ, the largest is given. An NQR line leaves out the hyperfine field of that order, which would split it.", "The remaining notes are on the crystal's structure and ground state.", "In our tests on UO₂, CeO₂ and CeF₃, the gap in r²SCAN+U was about 1 to 3 eV too narrow (against the measured gaps in Chen and Kaltsoyannis, J. Phys. Chem. C 126, 11426, 2022; Lukens et al., Chemical Science, 2023; and Itoh et al., Journal of Luminescence, 2009).", "r²SCAN+U can choose the wrong magnetic order, or give one to a crystal that really has none."], "caution": "Some of these results are doubtful; see the notes after them.", "values": {"sites": {"Na": {"Vzz_1e21_V_per_m2": -0.46, "asymmetry": 0.15, "Vzz_axis": "along c (towards a neighbouring O)", "isotope": "23Na", "quadrupole_coupling_size_MHz": 1.17, "highest_NQR_line_MHz": 0.586}, "Ce": {"Vzz_1e21_V_per_m2": null}, "Ti": {"Vzz_1e21_V_per_m2": 2.36, "asymmetry": 0.07, "isotope": "49Ti", "quadrupole_coupling_size_MHz": 14.1, "highest_NQR_line_MHz": 3.02}, "O1": {"Vzz_1e21_V_per_m2": -2.14, "asymmetry": 0.14, "isotope": "17O", "quadrupole_coupling_size_MHz": 1.32, "highest_NQR_line_MHz": 0.396}, "O2": {"Vzz_1e21_V_per_m2": -1.2, "asymmetry": 0.01, "isotope": "17O", "quadrupole_coupling_size_MHz": 0.744, "highest_NQR_line_MHz": 0.223}, "O3": {"Vzz_1e21_V_per_m2": 2.04, "asymmetry": 0.92, "isotope": "17O", "quadrupole_coupling_size_MHz": 1.26, "highest_NQR_line_MHz": 0.339}}}, "structure": {"origin_choice": 2, "cell": {"a": 3.74, "c": 13.113}, "sites": [["Na", "2c", 0.25, 0.25, 0.0819], ["Ce", "2c", 0.25, 0.25, 0.3913], ["Ti", "2c", 0.25, 0.25, 0.7747], ["O", "2c", 0.25, 0.25, 0.5697], ["O", "2c", 0.25, 0.25, 0.9079], ["O", "4f", 0.75, 0.25, 0.2625]], "relaxed_in": "r²SCAN+U (U = 1 eV on Ce and 1.4 eV on Ti)", "starting_structure": "a calculated one, made by putting other elements into a structure from the Materials Project or the Crystallography Open Database and relaxing it with the learned potential PET-OMat"}, "ground_state": {"method": "r²SCAN+U", "program": "dft", "energy_above_hull_meV_per_atom": 15, "magnetic_order": "ferromagnetic", "kind_of_order_is_decided_in_this_method": false}, "notes_on_the_results": {"notes": ["In 10²¹ V/m², Vzz comes out as −11.5 (asymmetry 0.16) at Ce. That isn't given as a value, since the f shell may be partly filled, and this calculation can't be relied on for which of its orbitals are filled.", "Where the asymmetry is near 1, Vzz's sign and axis say little.", "The remaining notes are on the crystal's structure and ground state.", "The magnetic order is undecided, since the lowest states are too close to rank with confidence.", "The gap depends on the order: in r²SCAN+U and on the same k-points, another state, with opposed spins and no net moment, has a gap that is 0.06 eV wider.", "An order of the f orbitals strains the crystal by up to 0.3%, which is averaged out in the structure that is given.", "The electrons with a U may settle in several states, and this is the lowest that a search found in this cell."]}, "run_times": {"this_property": ["r²SCAN+U single point with electric field gradients (14 atoms, 196 k-points, spin-polarised): 41 s on 16 vCPUs (Intel Xeon)."]}}